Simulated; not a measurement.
{"fragment": "CH3", "formula": "CH3", "covered_by": "Al(CH3)*, 8 in the cell, or 5.7 a nm²", "face": "Al₃Ti(110)", "about": "Part of a network of reactions for the thermal atomic layer deposition of Al3Ti on itself. The slab was cut from the crystal at rev-vdW-DF2's lattice (a = 3.833, c = 8.610 Å), and is 8.1 Å thick, with its lowest 57% of atoms held and Al outermost. In rev-vdW-DF2 it had the lowest surface energy of 23 endings of 9 low-index faces that aren't polar, each in its smallest cell, at chemical potentials midway between those of the film's equilibria with its two neighbouring solids. In rev-vdW-DF2's tests of this slab with Cl, CO and an adatom, a finer k-mesh than the energies' moved an energy of adsorption by up to 0.03 eV (1.9%), a wider cell (where the site was the same) by 0.007 eV (0.5%), and more held layers by 0.07 eV (4.5%), where the percentages are of those energies' mean size.", "method": "Plane-wave PAW DFT in our DFT code. rev-vdW-DF2 made the structures and vibrations, from starts that learned potentials proposed, and r²SCAN+rVV10, optB88-vdW and RPBE are single points on those structures. optB88-vdW is close kin to rev-vdW-DF2, so their agreement shows little. RPBE has no dispersion, so it binds large fragments too weakly, to the slab and to each other. A star marks what is adsorbed. Energies are electronic, with no zero-point energy unless they say so. PET-MAD ran with D3 dispersion. The slab is Al66Ti18, with its lowest 48 atoms held, in a cell of 1.40 nm² by 25 Å, with a dipole correction. Its k-mesh is 2×2 shifted for structures and 3×3 shifted for energies, which are extrapolated from a Gaussian smearing of 0.2 eV. Each energy had a search for lower electronic states. rev-vdW-DF2's also tested for a magnet, and the other methods have spin only where it found one. In a bond or a structure the slab's atoms are marked (s) and the layer's (l), and z is from the slab's highest atom under the layer alone. Atoms count as bonded within 1.22 times the sum of their covalent radii plus 0.1 Å, and hollows of different stacking aren't told apart. Wavenumbers are with the slab held still, so by the reduced mass the stretch of a bond to one of its atoms is too low, by up to about half where that atom is much the lighter. The layer is held still too, so the stretch of a heavy atom's bond to one of its light atoms can be several times too low. The layer's copies are spectators, and whatever the equation names is added to them. Every structure has that same count, which stay whole on the slab but are arranged anew, and its energy is taken against the layer alone, as its own search arranged it, which needn't be the lowest way. What is added can squeeze the spectators into the rest of a small cell, which can cost more than on a wide face at this coverage. Only a metal atom that is added, bare or in a complex, may bond to spectators, and not if one of its ligands is their like. Any other bond to one counts as another species, and so as another step. Whether such a layer would form, or last at a process's temperature, isn't tested here.", "the_layer_alone_in_rev-vdW-DF2": {"copies_by_their_bonds": {"Al to 5 Al": 3, "Al to 4 Al and 1 Ti": 2, "Al to 2 Al": 2, "Al to 3 Al and 1 Ti": 1}, "contacts_of_bonding_length_between_copies": {"Al–Al": 6}}, "known_errors": ["Against 9 binding energies of H, O and small molecules on Ru, Rh and Ir, derived from measurements, the mean absolute error was 0.33 eV (29% of the mean size) in rev-vdW-DF2, 0.49 (43%) in r²SCAN+rVV10, 0.33 (29%) in optB88-vdW and 0.29 (25%) in RPBE. In rev-vdW-DF2, all of them were too strong. RPBE's error is mostly that of NH₃ and two alkanes, which it binds too weakly or not at all. In rev-vdW-DF2, 7 differences between them of over 0.2 eV (0.61 on average) were 25% off, and 100% had the right sign. So rev-vdW-DF2 missed our pass mark (0.2 eV and 25%, with differences under 50% off and 85% right in sign). Trends between faces are barely tested. No measured case had a halogen, a precursor or a large ligand, or was on Mo or a compound.", "That check is of clean faces. Among spectators only two values were checked, water's binding among O on Ru and CO's barrier to burning among O on Rh (with 0.44 of a layer, against the measured 0.5), and the mean absolute error was 0.18 eV (20% of the mean size) in rev-vdW-DF2, 0.33 (37%) in r²SCAN+rVV10, 0.18 (21%) in optB88-vdW and 0.27 (30%) in RPBE. These are too few for a pass.", "A lower arrangement may exist. A fragment that is no step's reactant has seldom had such a start.", "Of 161 random states and tops on covered faces, a search twice as long from another seed found one lower by over 0.1 eV for 29 (18%), by 1.12 eV at most, and only a higher one for 25. It found one for 1 of the 2 that had none.", "In 14 random cases with no spin in the narrower cells, VASP's r²SCAN+rVV10 gave the saddles' heights over their two ends within 0.008 eV of this program's on average (1.0% of their mean size), and 0.04 eV at worst."], "search": "The learned potential PET-MAD relaxed 68 starts, and then 32 changes to the lowest. Some were set aside, as a spectator broke up (8 starts); it bonded to a spectator (5 starts). Another learned potential relaxed the lowest again. DFT relaxed 5 of the proposed structures.", "reaction": "CH3(g) → CH3*", "its_energy_eV": {"covered": {"rev-vdW-DF2": -2.06, "r²SCAN+rVV10": -1.9, "optB88-vdW": -2.09, "RPBE": -1.42, "range": "0.67 eV, 36% of their mean size (0.19 eV without RPBE)", "signs": "agree"}, "clean": {"rev-vdW-DF2": -1.94, "r²SCAN+rVV10": -1.76, "optB88-vdW": -1.95, "RPBE": -1.61}}, "rise_from_the_clean_face_eV": {"rev-vdW-DF2": -0.12, "r²SCAN+rVV10": -0.14, "optB88-vdW": -0.14, "RPBE": 0.19, "range": "0.33 eV, 224% of their mean size (0.02 eV without RPBE)", "signs": "differ, but only by RPBE's"}, "in_rev-vdW-DF2": {"bonded": "C to 1 Al", "bonded_on_the_clean_face": "C to 1 Al", "bonds_to_the_slab_Å": {"C1–Al(s)": [2.04]}, "own_bonds_Å": {"C1–H2": 1.1, "C1–H3": 1.1, "C1–H4": 1.11}, "bader_charge_e": -0.74, "bader_charges_e": {"C1": -0.71, "H2": -0.01, "H3": -0.01, "H4": -0.02}, "work_function_eV": {"the_layer_alone": 4.33, "with_it": 4.37}, "to_the_nearest_spectators_Å": ["H2–H(l) 2.57", "C1–Al(l) 3.09", "H4–Al(l) 3.47"], "structure_Å": "C1 0.00 0.00 2.16; H2 0.58 0.89 2.47; H3 -0.87 -0.06 2.82; H4 0.64 -0.88 2.36; Al(s) -0.34 0.19 0.15; H(l) 0.98 3.13 3.66; Al(l) -2.11 -2.01 1.12; Al(l) 3.66 -2.08 1.16"}, "run_times": ["a search for a fragment's layers with the learned potential PET-MAD (194 atoms): 8,854 s on 16 vCPUs (AMD EPYC).", "anneals by molecular dynamics, and relaxations with a learned potential, and not DFT (124 atoms): 138 s on one shared H100.", "relaxations with a learned potential, and not DFT, 2 runs (124 to 128 atoms): 1 to 2 s each on one shared H100.", "rev-vdW-DF2 relaxation of a slab in our DFT code, 10 runs (124 to 128 atoms): 159 to 892 s each on 16 vCPUs (AMD EPYC, Intel Xeon).", "rev-vdW-DF2 single point on a slab in our DFT code, with a search for lower electronic states, 6 runs (124 to 128 atoms): 39 to 795 s each on 16 vCPUs (AMD EPYC, Intel Xeon).", "a search for a fragment's poses with the learned potential PET-MAD (88 atoms): 124 s on 16 vCPUs (AMD EPYC).", "a search for a fragment's poses among spectators with the learned potential PET-MAD (128 atoms): 561 s on 16 vCPUs (Intel Xeon).", "r²SCAN+rVV10 single point on a slab in our DFT code, with a search for lower electronic states, 3 runs (124 to 128 atoms): 125 to 156 s each on 16 vCPUs (AMD EPYC).", "optB88-vdW single point on a slab in our DFT code, with a search for lower electronic states, 3 runs (124 to 128 atoms): 39 to 131 s each on 16 vCPUs (AMD EPYC, Intel Xeon).", "RPBE single point on a slab in our DFT code, with a search for lower electronic states, 3 runs (124 to 128 atoms): 37 to 54 s each on 16 vCPUs (AMD EPYC, Intel Xeon).", "rev-vdW-DF2 force constants of an adsorbate by finite differences in our DFT code (128 atoms): 521 s on 16 vCPUs (Intel Xeon)."]}